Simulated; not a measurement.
{"material": "amorphous SiO₂/largely crystalline HfO₂ with an oxide layer of 75% Tb and 25% Pr", "family": "dipole layers between amorphous silica and largely crystalline hafnia", "design": {"dopant": "Pr", "codopant": "Tb", "share": 75}, "added_cations_1e14_per_cm2": {"Pr": 1.81, "Tb": 5.44}, "method": "Learned potentials made this structure. NEP89 quenched the two films, and PET-MAD relaxed them, and then, with every mass set to 25 u, melted the middle of the stack at 5000 K, held it at 3200 K for 4.5 ps, cooled it to 1400 K in 9 ps and then to 100 K, and relaxed it. r²SCAN in our DFT code at 500 eV (PAW, Γ point, dipole correction) then relaxed it for up to 12 steps, towards 0.12 eV/Å. Atoms tagged 0 stayed where the potentials put them, and those tagged 2 moved as one body. The undoped stacks' and crystalline oxides' values were calculated beforehand in our DFT code, with the same PAW files. A threshold shift is the vacuum step of a blank, which is the same stack with a layer of HfO₂, less this stack's. The learned potential is poor for open 4f shells, so it melted La in place of Pr, and only the DFT relaxation tells the two apart. There Pr is trivalent, with its 4f electrons held in the core, so their levels are left out of the gap. The learned potential is poor for open 4f shells, so it melted Y in place of Tb, and only the DFT relaxation tells the two apart. There Tb is trivalent, with its 4f electrons held in the core, so their levels are left out of the gap.", "check_against_measurements": "This method missed its check: for six elements, differences between mean shifts were 0.32 V off, where 0.25 was allowed and predicting no change gives 0.44. That supports a large change's direction, and not its size. The other quantities are unchecked. No measured shift was compared for Pr. No measured shift was compared for Tb.", "limits": "There is no silicon channel, gate metal or fixed charge, and the layer was put at the interface by hand. The potentials have no explicit long-range electrostatics. PET-MAD's energies favour large dipoles more than r²SCAN's do, so it probably exaggerates differences between layers. The slab's free faces can set its gap. The melt's height is fixed by an assumed volume for each oxide, which the added thickness mostly repeats.", "note": "This is one small glass. Its step scatters from glass to glass by 0.6 to 1.2 V, depending on the layer, so only the mean of many is a prediction. A state's shares are as our DFT code divides it among the atoms, and another division would give other shares.", "caution": "Some of these results are doubtful; see the notes after them.", "zero_of_the_shifts": "The blank only adds HfO₂ to HfO₂, which should shift nothing, yet its vacuum step lies 0.26 ± 0.05 V from that of the stack with no layer, for an unknown cause. So the zero of these shifts is unsure by about that much, and those from the blank were mostly more negative than the measured ones.", "threshold_shift_of_all_cells_V": {"mean": -0.464, "standard_error": 0.074, "cells": 128, "mean_from_the_stack_with_no_layer": -0.199}, "r2SCAN": {"vacuum_step_hafnia_less_silica_eV": -1.687, "slab_gap_eV": 4.474, "highest_filled_state_shares": {"Si": 0.01, "O": 0.94, "Hf": 0.03, "Tb": 0.01, "Pr": 0.01}, "lowest_empty_state_shares": {"Si": 0.0, "O": 0.38, "Hf": 0.61, "Tb": 0.0, "Pr": 0.0}, "threshold_shift_V": 0.087, "largest_force_left_eV_per_angstrom": 0.119, "dopants": {"Pr": {"effective_coordination_number": 5.07, "oxygen_bond_angstrom": 2.371, "share_of_its_oxygens_on_Si": 0.2, "share_of_its_oxygens_on_Hf": 0.8}, "Tb": {"effective_coordination_number": 5.31, "oxygen_bond_angstrom": 2.273, "share_of_its_oxygens_on_Si": 0.4, "share_of_its_oxygens_on_Hf": 0.6}}, "Si_O_Si_bridges": 43, "oxygens_on_one_Si": 10, "O_O_bonds": 0}, "structure_from_the_learned_potentials": {"cell_angstrom": [10.5, 10.5, 29.0], "elements": "Si Si Si Si O Si O O O O O O O O Si O Si O O O O Si Si O Si O Si Si O Si O Si O O Si O O Si Si O Si O O O Si O Si O O O O O O O O Si O O O Si O O O O O O Si O O O Si O O O O Hf Hf Hf O O Hf O Hf O Hf O O Hf O O Hf Hf O O Hf Hf O O Hf Hf O O O O Hf O O Hf O Hf O O Hf O O O O O O O Hf O O O O Hf Hf O O O O O Hf Hf O O O O O O O O Hf Hf O O Tb O O Tb Tb Pr Pr O O O O O O Tb Tb Tb O O", "tags": "10110101010010101001100110010000001010010001110011011111001011010101111012222222211112211112212111111122111221212121221211121121221112221212222211111111111111111111", "positions_angstrom": [[5.898, 1.164, 10.666], [0.029, 0.477, 6.117], [3.357, 4.222, 11.984], [1.38, 0.965, 9.773], [0.359, 4.674, 5.477], [10.043, 3.42, 10.635], [9.82, 3.483, 7.5], [9.467, 9.406, 11.769], [0.684, 6.24, 7.687], [5.914, 2.257, 17.966], [0.181, 1.954, 5.465], [3.672, 9.9, 7.769], [10.335, 7.35, 10.11], [10.15, 7.222, 5.488], [4.782, 3.826, 9.41], [7.643, 7.976, 5.566], [10.337, 6.038, 9.111], [6.54, 6.491, 7.364], [8.519, 3.264, 5.197], [5.53, 0.079, 9.503], [1.35, 8.524, 11.97], [5.299, 6.483, 8.376], [2.772, 0.63, 7.167], [4.775, 3.945, 12.718], [8.053, 9.888, 11.112], [7.267, 3.893, 7.419], [9.726, 9.904, 8.638], [1.997, 5.76, 14.046], [4.418, 3.445, 7.868], [9.18, 8.419, 5.993], [9.658, 9.838, 5.317], [4.358, 3.107, 6.298], [4.987, 6.878, 5.286], [2.139, 1.494, 8.395], [9.374, 6.052, 14.025], [1.559, 10.446, 6.325], [2.605, 4.599, 15.031], [0.732, 6.16, 6.057], [6.57, 6.749, 5.776], [5.26, 8.001, 8.929], [3.713, 6.039, 5.948], [9.44, 8.628, 7.612], [3.912, 6.239, 7.552], [5.722, 2.654, 10.049], [4.476, 9.39, 9.131], [2.348, 7.202, 14.627], [8.556, 4.02, 8.374], [9.779, 0.637, 7.561], [7.467, 0.966, 11.298], [8.967, 7.08, 15.236], [2.232, 6.563, 5.556], [0.388, 2.125, 10.187], [5.532, 5.282, 9.43], [6.914, 8.962, 11.745], [8.606, 3.298, 9.819], [10.332, 8.018, 11.618], [7.074, 5.351, 5.126], [8.817, 5.601, 8.697], [6.24, 0.944, 14.267], [9.993, 3.36, 5.888], [0.31, 4.773, 10.072], [2.183, 0.513, 11.124], [3.708, 4.437, 5.6], [0.619, 10.041, 9.428], [3.584, 1.677, 6.209], [8.384, 4.77, 14.085], [7.146, 3.866, 5.794], [3.481, 4.077, 10.357], [3.518, 9.001, 10.399], [8.399, 9.894, 9.533], [2.619, 9.518, 11.644], [5.812, 2.971, 5.564], [9.69, 1.508, 14.185], [0.733, 6.698, 23.821], [7.736, 6.698, 23.814], [4.236, 0.079, 22.344], [5.985, 2.743, 23.444], [7.735, 0.081, 22.345], [5.985, 4.214, 22.052], [9.487, 6.742, 21.859], [9.484, 2.743, 23.451], [3.434, 8.332, 16.742], [7.71, 8.162, 16.356], [0.602, 2.859, 19.724], [9.603, 0.985, 16.106], [5.986, 6.742, 21.858], [9.486, 4.214, 22.06], [2.302, 1.676, 19.76], [3.43, 9.537, 13.083], [2.316, 1.295, 14.699], [6.129, 1.026, 16.356], [7.736, 5.329, 22.341], [7.731, 3.891, 23.872], [0.784, 5.807, 20.102], [0.736, 5.331, 22.347], [3.973, 9.558, 18.212], [4.209, 5.548, 20.272], [4.189, 0.564, 20.073], [9.404, 6.482, 19.527], [0.568, 9.678, 18.391], [0.392, 5.35, 14.197], [4.65, 2.604, 15.742], [2.482, 1.494, 21.862], [2.484, 9.467, 22.06], [9.396, 1.72, 19.863], [0.721, 0.294, 20.207], [0.496, 9.892, 16.309], [0.733, 0.081, 22.347], [5.987, 1.491, 21.861], [5.933, 6.483, 19.52], [2.481, 6.745, 21.863], [2.872, 2.979, 18.339], [4.235, 5.33, 22.343], [4.562, 7.92, 19.282], [4.237, 6.696, 23.817], [7.89, 2.292, 16.032], [9.484, 9.465, 22.055], [4.236, 3.888, 23.87], [2.338, 0.484, 18.07], [5.986, 9.463, 22.054], [2.942, 1.925, 16.536], [7.777, 2.766, 19.565], [7.686, 5.61, 20.21], [0.735, 1.448, 23.822], [5.564, 5.364, 17.914], [6.193, 1.199, 19.629], [2.485, 2.743, 23.447], [7.845, 0.26, 20.26], [7.734, 9.14, 23.872], [0.732, 9.141, 23.872], [5.93, 10.245, 18.146], [7.372, 7.298, 18.152], [2.662, 6.785, 19.707], [2.484, 7.993, 23.448], [4.236, 9.138, 23.871], [0.735, 3.891, 23.874], [6.135, 8.174, 15.215], [7.735, 1.448, 23.821], [9.872, 8.175, 18.658], [4.234, 1.446, 23.816], [2.485, 4.216, 22.058], [9.484, 1.494, 21.865], [5.986, 7.992, 23.444], [9.484, 7.992, 23.445], [4.983, 0.843, 11.932], [9.508, 5.119, 18.097], [1.016, 4.251, 18.031], [0.723, 2.586, 16.399], [7.997, 10.149, 16.213], [7.999, 2.665, 13.543], [0.852, 2.949, 13.997], [4.04, 6.17, 16.3], [7.432, 4.064, 17.596], [2.454, 5.896, 17.941], [2.581, 5.582, 12.519], [2.152, 8.658, 19.162], [9.709, 0.788, 18.146], [9.771, 3.332, 12.217], [4.138, 0.195, 16.327], [4.196, 2.039, 13.586], [5.705, 9.498, 13.368], [2.376, 9.367, 15.132], [9.68, 6.944, 12.663], [2.41, 3.001, 12.514]]}, "structure_after_r2SCAN": {"cell_angstrom": [10.5, 10.5, 29.0], "elements": "Si Si Si Si O Si O O O O O O O O Si O Si O O O O Si Si O Si O Si Si O Si O Si O O Si O O Si Si O Si O O O Si O Si O O O O O O O O Si O O O Si O O O O O O Si O O O Si O O O O Hf Hf Hf O O Hf O Hf O Hf O O Hf O O Hf Hf O O Hf Hf O O Hf Hf O O O O Hf O O Hf O Hf O O Hf O O O O O O O Hf O O O O Hf Hf O O O O O Hf Hf O O O O O O O O Hf Hf O O Tb O O Tb Tb Pr Pr O O O O O O Tb Tb Tb O O", "tags": "10110101010010101001100110010000001010010001110011011111001011010101111012222222211112211112212111111122111221212121221211121121221112221212222211111111111111111111", "positions_angstrom": [[5.899, 1.17, 10.56], [0.029, 0.477, 6.117], [3.233, 4.34, 11.838], [1.362, 0.987, 9.759], [0.359, 4.674, 5.477], [10.037, 3.458, 10.584], [9.82, 3.483, 7.5], [9.459, 9.46, 11.73], [0.684, 6.24, 7.687], [5.851, 2.513, 17.696], [0.181, 1.954, 5.465], [3.672, 9.9, 7.769], [10.326, 7.386, 10.06], [10.15, 7.222, 5.488], [4.758, 3.872, 9.388], [7.643, 7.976, 5.566], [10.332, 6.055, 9.09], [6.54, 6.491, 7.364], [8.519, 3.264, 5.197], [5.572, 0.094, 9.386], [1.336, 8.576, 11.905], [5.299, 6.483, 8.376], [2.772, 0.63, 7.167], [4.658, 4.072, 12.553], [8.041, 9.922, 11.07], [7.267, 3.893, 7.419], [9.726, 9.904, 8.638], [1.894, 5.86, 13.966], [4.418, 3.445, 7.868], [9.18, 8.419, 5.993], [9.658, 9.838, 5.317], [4.358, 3.107, 6.298], [4.987, 6.878, 5.286], [2.139, 1.494, 8.395], [9.293, 6.152, 13.947], [1.559, 10.446, 6.325], [2.55, 4.731, 14.958], [0.732, 6.16, 6.057], [6.57, 6.749, 5.776], [5.277, 8.001, 8.921], [3.713, 6.039, 5.948], [9.44, 8.628, 7.612], [3.912, 6.239, 7.552], [5.676, 2.69, 10.045], [4.504, 9.394, 9.092], [2.248, 7.32, 14.479], [8.556, 4.02, 8.374], [9.779, 0.637, 7.561], [7.451, 1.001, 11.222], [8.902, 7.217, 15.124], [2.232, 6.563, 5.556], [0.36, 2.131, 10.197], [5.557, 5.296, 9.434], [6.901, 8.99, 11.676], [8.592, 3.288, 9.801], [10.318, 8.071, 11.553], [7.074, 5.351, 5.126], [8.817, 5.601, 8.697], [6.204, 1.083, 14.046], [9.993, 3.36, 5.888], [0.324, 4.788, 10.026], [2.192, 0.551, 11.094], [3.708, 4.437, 5.6], [0.613, 10.054, 9.432], [3.584, 1.677, 6.209], [8.266, 4.909, 14.0], [7.146, 3.866, 5.794], [3.398, 4.198, 10.218], [3.524, 9.02, 10.342], [8.384, 9.913, 9.497], [2.618, 9.542, 11.566], [5.812, 2.971, 5.564], [9.6, 1.576, 13.94], [0.714, 6.972, 23.52], [7.717, 6.971, 23.513], [4.217, 0.352, 22.042], [5.966, 3.017, 23.143], [7.716, 0.354, 22.044], [5.966, 4.488, 21.75], [9.468, 7.016, 21.557], [9.465, 3.017, 23.149], [3.38, 8.555, 16.521], [7.661, 8.334, 16.211], [0.575, 3.115, 19.356], [9.527, 1.101, 15.86], [5.968, 7.015, 21.557], [9.467, 4.488, 21.759], [2.268, 1.936, 19.452], [3.436, 9.575, 12.986], [2.25, 1.414, 14.47], [6.067, 1.248, 16.119], [7.717, 5.602, 22.04], [7.712, 4.165, 23.57], [0.761, 6.054, 19.807], [0.717, 5.604, 22.045], [3.943, 9.791, 17.973], [4.19, 5.778, 19.968], [4.155, 0.82, 19.782], [9.36, 6.697, 19.235], [0.532, 9.901, 18.154], [0.298, 5.442, 14.182], [4.621, 2.758, 15.438], [2.463, 1.768, 21.56], [2.465, 9.74, 21.759], [9.381, 1.987, 19.561], [0.698, 0.563, 19.921], [0.402, 10.038, 16.083], [0.714, 0.355, 22.046], [5.968, 1.765, 21.56], [5.916, 6.714, 19.26], [2.462, 7.019, 21.562], [2.854, 3.207, 18.02], [4.216, 5.603, 22.041], [4.552, 8.157, 19.015], [4.218, 6.969, 23.515], [7.843, 2.472, 15.766], [9.465, 9.739, 21.754], [4.217, 4.162, 23.568], [2.29, 0.713, 17.778], [5.967, 9.737, 21.753], [2.913, 2.124, 16.261], [7.767, 3.015, 19.236], [7.655, 5.809, 19.932], [0.716, 1.722, 23.52], [5.628, 5.657, 17.575], [6.17, 1.452, 19.342], [2.466, 3.016, 23.146], [7.824, 0.528, 19.971], [7.715, 9.413, 23.57], [0.713, 9.414, 23.571], [5.915, 10.486, 17.893], [7.418, 7.584, 18.046], [2.633, 7.019, 19.41], [2.465, 8.267, 23.147], [4.217, 9.412, 23.569], [0.716, 4.165, 23.573], [6.032, 8.166, 15.16], [7.716, 1.722, 23.519], [9.888, 8.371, 18.366], [4.215, 1.72, 23.514], [2.466, 4.489, 21.756], [9.466, 1.768, 21.563], [5.967, 8.265, 23.143], [9.465, 8.266, 23.143], [4.951, 0.797, 11.776], [9.466, 5.344, 17.801], [0.998, 4.502, 17.619], [0.627, 2.723, 16.133], [7.902, 10.296, 15.921], [7.884, 2.778, 13.381], [0.753, 3.052, 13.816], [4.067, 6.426, 16.028], [7.426, 4.275, 17.284], [2.465, 6.135, 17.663], [2.422, 5.659, 12.42], [2.142, 8.912, 18.918], [9.633, 0.962, 17.892], [9.713, 3.486, 12.146], [4.116, 0.387, 16.083], [4.117, 2.097, 13.322], [5.686, 9.56, 13.294], [2.272, 9.518, 14.94], [9.649, 7.003, 12.581], [2.313, 3.089, 12.309]]}, "notes_on_the_results": {"known_limit": "Where our DFT code holds a lanthanide's 4f shell in the core, it uses pslibrary's PAW files with an added f projector. That projector was set by agreement with VASP, so a repeat in VASP isn't wholly independent. "}, "run_times": ["melt and quench of 2 cells with the learned potential PET-MAD, 64 runs (164 atoms): 2,642 to 5,636 s each on 4 vCPUs (AMD EPYC, Intel Xeon).", "r²SCAN relaxation in our DFT code, 128 runs (164 atoms): 145 to 1,518 s each on 16 vCPUs (AMD EPYC, Intel Xeon).", "HSE06 single point in our DFT code, 4 runs (164 atoms): 459 to 726 s each on 16 vCPUs (AMD EPYC)."]}